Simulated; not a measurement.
{"property": "how strain changes a hop's barrier", "host": "polar orthorhombic HfO2", "formula": "HfO2", "defect": "an interstitial Cu", "symbol": "Cu_i", "method": "Plane-wave PAW DFT, in a supercell of 144 sites with one k-point away from Γ, Gaussian smearing of 0.01 eV and no symmetry, at 0 K and without vibrations, dispersion or spin–orbit coupling. The starts are the lowest form and the highest saddle of the lowest path for long-range travel that a search with elastic bands had found in r²SCAN, without strain and with an older build. r²SCAN relaxed the atoms to 0.005 eV/Å without strain, and to 0.01 at each strain of the series. The saddle, to twice those forces, came from a minimum-mode search that tested its curvature and order once but not its ends, and was mostly followed by relaxations across that mode and our own Newton steps along it. HSE06 and PBEsol each moved the atoms again, without strain. Each method has its own lattice and elastic constants, and its cutoff's middle is 570 eV in r²SCAN, 510 eV in HSE06 and 510 eV in PBEsol. Each relaxed cell was searched for lower electronic states, with an open shell's net spin held. A strained one starts from the unstrained structure and magnetic order, so another form may come lower under strain. Dipoles come from the stress less the perfect supercell's, averaged over the defect's own symmetry. Charged formation energies have Kumagai and Oba's correction, with r²SCAN's static permittivity and its slope in the strain. Their dipoles take the band edge's own slope, in place of the program's estimated offset. A barrier is a plain difference of energies.", "known_error": "This kind missed its check against measurements. The main methods missed five measured migration volumes, all small, by 93% of their mean size on average. Only one was in a host with a gap, germanium, where r²SCAN has the right sign but over twice the size. No saddle's anisotropy was checked. A migration volume can depend on the supercell's size, mostly in oxides and Ge. In r²SCAN a larger supercell changed 13 of 77 migration volumes by over 10% and 0.5 Å³, with a median of 19% among those. Ten of them were among the 32 in oxides, and two among the five in Ge.", "definitions": "Strain and stress are positive in tension. The conventional cell's a lies along x and its b in the plane of x and y, and tensors are listed as xx, yy, zz, yz, xz and xy. The elastic dipole is minus the formation energy's slope in the strain, with the atoms' chemical potentials fixed. The relaxation volume is that energy's slope in the pressure, where 1 Å³ is 6.24 meV/GPa. It's the crystal's change of volume at a fixed number of sites. An atom's listed neighbours are only its nearest, and may leave out bonds that are over about a tenth longer. A charged defect's values depend on where its electrons go, and have the Fermi level tied to the valence band's top unless they name the conduction band. Where a strain splits either edge, dipoles and slopes take its mean. The barrier is the saddle's energy over the lowest form's, which needn't lie beside it, and leaves out the defect's formation. The migration dipole is the saddle's less the mean over the lowest form's orientations, and a positive migration volume means that pressure raises the barrier. Under biaxial strain the crystal is a film on the named plane with a free face, and under uniaxial stress a bar along the named direction with free sides, both by linear elasticity.", "notes": ["This charge needn't be the stable one at a given Fermi level.", "Without strain, one such path runs only along one line, or any equivalent one, and the search found none as low that spreads further.", "All the methods share a supercell and k-point that needn't have the host's symmetry. Where an unpaired electron has nearly equal orbitals to choose from, that can pick one or turn the dipole."], "host_crystal": {"space_group": "Pca2_1", "a_b_c_Å": {"r²SCAN": [5.246, 5.03, 5.059], "HSE06": [5.245, 5.034, 5.061], "PBEsol": [5.228, 5.018, 5.042]}, "volume_per_atom_Å3": {"r²SCAN": 11.12, "HSE06": 11.14, "PBEsol": 11.02}, "bulk_modulus_GPa": {"r²SCAN": 223, "HSE06": 222, "PBEsol": 222}, "elastic_constants_in_r²SCAN_GPa": {"C11": 391, "C12": 149, "C13": 112, "C22": 419, "C23": 134, "C33": 411, "C44": 98, "C55": 94, "C66": 138}, "band_gap_eV": {"r²SCAN": 4.94, "HSE06": 6.09, "PBEsol": 4.34}, "gap_under_pressure_meV_per_GPa": {"r²SCAN": 11.1, "HSE06": 8.8, "PBEsol": 11.4}}, "lowest_form": {"charge": 2, "net_spin_μB": 1, "structure_in_r²SCAN": {"point_group_within_0.04_Å": "1", "in_words": "One Cu lies between the sites, with 4 O at 1.84 to 1.98 Å, 1 O at 2.18 Å and 3 Hf at 2.53 to 2.66 Å. The largest moments, in μB, are 0.56 on Cu, 0.11 on O, 0.10 on O and 0.10 on O.", "nearest_atoms_Å": ["Cu 0.00 0.00 0.00", "O 1.30 0.84 -1.00", "O -0.93 -1.26 1.03", "O -0.59 -1.20 -1.43", "O -0.08 1.31 1.48", "O -1.40 1.42 -0.89", "Hf -2.50 -0.27 -0.23", "Hf 0.81 -0.30 2.49", "Hf 0.40 2.62 -0.26"]}, "Bader_charges_and_volumes_in_r²SCAN": "Cu +1.03 e and 7.9 Å³; the perfect host's Hf +2.74 e and 9.8 Å³; the perfect host's O -1.37 e and 11.8 Å³", "elastic_dipole_eV": {"r²SCAN": [22.7, 11.1, 11.4, -0.4, 2.2, -0.4], "HSE06": [24.1, 11.1, 12.2, 0.0, 2.3, -0.4], "PBEsol": [20.5, 10.2, 10.2, -0.6, 2.0, -0.4]}, "relaxation_volume_Å3": {"r²SCAN": 11.0, "HSE06": 11.8, "PBEsol": 9.8}, "relaxation_volume_with_the_Fermi_level_at_the_conduction_band_Å3": {"r²SCAN": 14.6, "HSE06": 14.6, "PBEsol": 13.5}}, "saddle": {"charge": 2, "net_spin_μB": 1, "structure_in_r²SCAN": {"point_group_within_0.04_Å": "1", "in_words": "One Cu lies between the sites, with 3 O at 1.76 to 1.90 Å and 2 Hf at 2.42 to 2.47 Å. The host's other largest moves are Hf by 0.43 Å, O by 0.40 Å, Hf by 0.39 Å and O by 0.35 Å. The largest moments, in μB, are 0.47 on Cu, 0.21 on O and 0.10 on O.", "nearest_atoms_Å": ["Cu 0.00 0.00 0.00", "O 0.93 -1.32 0.73", "O -0.25 1.76 -0.26", "O -1.80 -0.43 0.46", "Hf -1.63 0.74 -1.63", "Hf 1.90 0.58 1.47"]}, "Bader_charges_and_volumes_in_r²SCAN": "Cu +0.92 e and 9.1 Å³", "elastic_dipole_eV": {"r²SCAN": [25.9, 13.6, 15.0, -5.2, 9.4, -2.6], "HSE06": [27.2, 13.5, 15.6, -5.5, 10.5, -2.8], "PBEsol": [23.3, 12.2, 12.9, -4.7, 7.8, -2.4]}, "relaxation_volume_Å3": {"r²SCAN": 13.3, "HSE06": 14.0, "PBEsol": 11.7}, "relaxation_volume_with_the_Fermi_level_at_the_conduction_band_Å3": {"r²SCAN": 16.9, "HSE06": 16.8, "PBEsol": 15.3}}, "hop": {"largest_moves_between_its_ends": "Cu by (1.5, 0.0, -2.5) Å", "barrier_eV": {"r²SCAN": 1.89, "HSE06": 2.06, "PBEsol": 1.74}, "migration_dipole_eV": {"r²SCAN": [3.2, 2.5, 3.6, -5.2, 9.4, -2.6], "HSE06": [3.1, 2.4, 3.4, -5.5, 10.5, -2.8], "PBEsol": [2.9, 1.9, 2.7, -4.7, 7.8, -2.4]}, "migration_volume_Å3": {"r²SCAN": 2.3, "HSE06": 2.2, "PBEsol": 1.8}, "slopes_of_the_barrier": {"meV_per_%_of_biaxial_strain": {"(0 0 1)": {"r²SCAN": -36, "HSE06": -35, "PBEsol": -31}}, "meV_per_%_of_strain_under_uniaxial_stress": {"[1 0 0]": {"r²SCAN": -18, "HSE06": -18, "PBEsol": -17}}}, "classical_rates_with_an_assumed_prefactor_of_1e13_per_s": {"at_400_°C": {"log10_of_hops_per_s": {"r²SCAN": -1.1, "HSE06": -2.4, "PBEsol": 0.0}, "factor_at_1_GPa_of_pressure": {"r²SCAN": 0.78, "HSE06": 0.79, "PBEsol": 0.82}, "range_of_the_methods_in_decades": 2.4}}}, "agreement_of_the_methods": "Each of the defect's volumes and slopes has 3 methods. Of the 7 that aren't close to zero, they agree on every sign, and their range is a median 15% of the largest size.", "series_in_r²SCAN": {"hydrostatic_pressure": {"volume_change_%": [-1.5, 0.0, 1.5], "pressure_GPa": [3.49, 0.0, -3.19], "lowest_form": {"mean_distance_from_Cu_to_its_4_nearest_O_Å": [1.907, 1.913, 1.92]}, "saddle": {"mean_distance_from_Cu_to_its_3_nearest_O_Å": [1.803, 1.821, 1.843]}, "barrier_eV": [1.941, 1.888, 1.846]}, "biaxial_strain_on_(0 0 1)": {"strain_%": [-2.0, -1.0, 0.0, 1.0, 2.0], "stress_GPa": [-10.48, -5.03, 0.0, 4.53, 8.4], "volume_change_per_unit_strain": 1.4, "lowest_form": {"mean_distance_from_Cu_to_its_4_nearest_O_Å": [1.906, 1.909, 1.913, 1.918, 1.928]}, "saddle": {"mean_distance_from_Cu_to_its_3_nearest_O_Å": [1.783, 1.797, 1.821, 1.844, 1.875]}, "barrier_eV": [1.98, 1.93, 1.888, 1.857, 1.842]}, "uniaxial_stress_along_[1 0 0]": {"strain_%": [-1.0, 0.0, 1.0], "stress_GPa": [-3.38, 0.0, 3.15], "volume_change_per_unit_strain": 0.52, "lowest_form": {"mean_distance_from_Cu_to_its_4_nearest_O_Å": [1.913, 1.913, 1.913]}, "saddle": {"mean_distance_from_Cu_to_its_3_nearest_O_Å": [1.806, 1.821, 1.84]}, "barrier_eV": [1.91, 1.888, 1.874]}}, "run_times": ["r²SCAN relaxation and search for lower states of the perfect supercell, in the DFT code (144 atoms): 171 s on 16 vCPUs (AMD EPYC).", "r²SCAN relaxation and search for lower states, in the DFT code (145 atoms): 265 s on 16 vCPUs (AMD EPYC).", "r²SCAN relaxations and searches for lower states under strain of the perfect supercell, in the DFT code, 3 runs (144 atoms): 252 to 462 s each on 16 vCPUs (AMD EPYC).", "r²SCAN relaxations and searches for lower states under strain, in the DFT code (145 atoms): 1,935 s on 16 vCPUs (AMD EPYC).", "r²SCAN saddle search and search for lower states, in the DFT code (145 atoms): 1,522 s on 16 vCPUs (AMD EPYC).", "r²SCAN saddle searches and searches for lower states under strain, in the DFT code (145 atoms): 4,734 s on 16 vCPUs (AMD EPYC).", "HSE06 relaxation and search for lower states of the perfect supercell, in the DFT code (144 atoms): 43 s on one H200.", "HSE06 relaxation and search for lower states, in the DFT code (145 atoms): 37 s on one H200.", "HSE06 saddle search and search for lower states, in the DFT code (145 atoms): 49 s on one H200.", "PBEsol relaxation and search for lower states of the perfect supercell, in the DFT code (144 atoms): 105 s on 8 vCPUs (AMD EPYC).", "PBEsol relaxation and search for lower states, in the DFT code (145 atoms): 370 s on 8 vCPUs (Intel Xeon).", "PBEsol saddle search and search for lower states, in the DFT code (145 atoms): 314 s on 8 vCPUs (AMD EPYC)."]}